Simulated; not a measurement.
{"formula": "ZrSnS3", "space_group": "Pnma", "property": "relaxed structure and formation energy", "method": {"name": "r²SCAN+rVV10", "program": "dft", "known_error": "On crystals of molecules or chains in our tests, it missed measured formation enthalpies by 0.07 eV per atom and volumes by 3% on average. Its competing phases and elements may have used one too. Put on one zero, their energies agreed within 0.13 meV per atom in nine of ten, but about one magnetic run in fifty ended in another state."}, "notes": ["The values with spin–orbit coupling rest on a further run, with no atom moved. All the others leave it out.", "The hull is built from a list of measured and predicted phases of these elements, in the same method. Most of those were relaxed by a learned potential and then loosely by DFT, which in a few left the potential's cell as it was.", "In our tests the cohesive energies of 22 transition metals missed by 0.4 eV per atom on average, and a compound carries its elements' errors in proportion.", "A label such as S1 counts that element's sites, in the structure's order.", "Our list of phases has no other structure of this formula, so none was compared.", "The gap in r²SCAN+rVV10 is typically 20 to 30% too narrow, by our tests."], "values": {"formation_energy_eV_per_atom": -1.301, "energy_above_hull_meV_per_atom": 0, "cohesive_energy_eV_per_atom": 5.04, "band_gap_eV": 1.13, "gap_is_direct": true, "least_direct_gap_eV": 1.13, "density_g_per_cm3": 4.24, "volume_Å3_per_atom": 23.98, "magnetic_order": "none", "formation_energy_with_spin_orbit_eV_per_atom": -1.297, "band_gap_with_spin_orbit_eV": 1.13, "least_direct_gap_with_spin_orbit_eV": 1.13, "dimensions_of_bonding": 1, "is_polar": false, "nearest_neighbours_Å": {"Zr–S": 2.54, "Sn–S": 2.6}, "neighbours": {"Zr": "6 S at 2.54 to 2.60 Å [ZrS₆ octahedron, angles 86 to 95°]", "Sn": "4 S (2 at 2.60, 1 at 2.73 and 1 at 3.07 Å) [SnS₄, all to one side, with angles of 80, 86, 91 and 160°; 2 more S at 3.55 Å]", "S1": "3 Zr (1 at 2.58 and 2 at 2.60 Å) and 1 Sn at 3.07 Å", "S2": "2 Zr at 2.55 Å and 1 Sn at 2.73 Å", "S3": "1 Zr at 2.54 Å and 2 Sn at 2.60 Å"}, "shortest_distances_of_other_pairs_Å": {"Zr–Sn": 3.72, "Zr–Zr": 3.73, "Sn–Sn": 3.73}, "lowest_mixture_of_other_formulas": [{"formula": "ZrS2", "space_group": "P-3m1", "share_of_atoms": 0.6, "formation_energy_eV_per_atom": -1.796, "structure_is_from": "the Materials Project"}, {"formula": "SnS", "space_group": "Pnma", "share_of_atoms": 0.4, "formation_energy_eV_per_atom": -0.522, "structure_is_from": "the Materials Project"}], "energy_above_that_mixture_meV_per_atom": -15}, "measured": ["Measured at 295 K: a = 9.188 Å, b = 3.717 Å and c = 13.839 Å (Meetsma et al., Acta Crystallographica C, 1993; COD 2001131). The relaxed volume is 1.5% larger. In the measured cell, the relaxed fractional coordinates put every atom within 0.08 Å of its measured place.", "Measured: band gap 1.21 eV (powder, optical measurement).", "Measured: band gap 1.16 eV (powder, optical measurement).", "Measured: density 4.302 g/cm³ (orthorhombic, calculated from X-ray cell).", "Measured: volume 23.63 Å³/atom (295 K, diffraction)."], "structure": {"cell": {"a": 9.303, "b": 3.728, "c": 13.83}, "sites": [["Zr", "4c", 0.1622, 0.25, 0.0484], ["Sn", "4c", 0.0445, 0.25, 0.6715], ["S", "4c", 0.0113, 0.25, 0.8921], ["S", "4c", 0.1702, 0.25, 0.4928], ["S", "4c", 0.2719, 0.25, 0.2167]], "relaxed_in": "r²SCAN+rVV10", "before_relaxation": {"source": "a measured one from the Crystallography Open Database", "space_group": "Pnma", "cell": {"a": 9.188, "b": 3.717, "c": 13.839}, "sites": [["Zr", "4c", 0.1638, 0.25, 0.0495], ["Sn", "4c", 0.0367, 0.25, 0.6715], ["S", "4c", 0.0123, 0.25, 0.8924], ["S", "4c", 0.1682, 0.25, 0.4918], ["S", "4c", 0.2742, 0.25, 0.2166]]}}, "notes_on_the_results": {"notes": ["DFT reaches this structure both by itself and after a learned potential has taken the relaxation's first steps. No distortion of lower symmetry was looked for, except any that an order of spins or orbitals brings, so the crystal may be unstable against one.", "Through its 6 S, Zr shares edges with 4 Zr and 2 Sn, and corners with 3 Sn. Through its 4 S, Sn shares edges with 2 Zr, and corners with 3 Zr and 2 Sn (Sn–S–Sn 91°).", "The strongest bonds, judged by their lengths, form chains, and the shortest contact between those is Sn–S at 3.07 Å.", "The formation energy is relative to ω-Zr (lower in r²SCAN+rVV10 than its usual form), grey Sn and orthorhombic S₈.", "The relaxed crystal is itself among the listed phases, one from the Materials Project, and the Materials Project or the COD lists a sample in its space group.", "No moments survive from a start with parallel spins.", "The band gap is direct, at a point near k = (0.2, 0, 0). Here k is in the reciprocal axes of the conventional cell."]}, "run_times": {"relaxation_and_ground_state": ["r²SCAN+rVV10 single point, 3 runs (20 atoms): from 17 s (16 k-points) to 23 s (20 k-points, spin-polarised) on 4 vCPUs (Intel Xeon), summing to 62 s.", "r²SCAN+rVV10 relaxation, 4 runs (20 atoms): from 8 s (16 k-points, 5 steps) to 13 s (20 k-points, 8 steps) on 16 vCPUs (AMD EPYC), summing to 43 s.", "r²SCAN+rVV10 single point with band energies, 2 runs (20 atoms, 20 k-points): 6 s (bands at 14 k-points) and 15 s (bands at 93 k-points) on 16 vCPUs (AMD EPYC).", "r²SCAN+rVV10+SOC single point with band energies (20 atoms, 16 k-points, bands at 14 k-points): 18 s on 16 vCPUs (AMD EPYC).", "Together these used 26 vCPU-minutes."]}}